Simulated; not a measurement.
{"formula": "Mn3AlTe6", "space_group": "Pm", "property": "lattice thermal conductivity", "of": {"temperature_K": 300}, "method": {"name": "the phonons' Boltzmann equation with three-phonon, four-phonon and isotope scattering but none by electrons or spins, and wave-like tunnelling between branches, on forces from r²SCAN+rVV10", "program": "The DFT code, phono3py 4.13 and FourPhonon 1.3, with our own scripts for the force constants", "known_error": "In our test on six metals, against the lattice's part in published calculations that have the electrons' scattering, three came within 15% and three were about 2 to 4 times too high, and four carbides and nitrides that we checked for their high values were 4 to 9 times too high."}, "notes": ["The crystal is taken as perfectly ordered, and any mixing of its elements on one kind of site, as in a solid solution, would usually lower the conductivity, and greatly if their masses differ widely.", "The conductivity is a mean over directions, for the perfect lattice as it is at 0 K, whether or not that survives to this temperature.", "The force constants were fitted to the forces in 142 randomly displaced supercells, without the long-range forces of Born charges, which need a gap.", "The forces are those of the ferromagnetic state that was calculated, at 0 K. Heat that the spins carry is left out, and so is their scattering of phonons. That scattering would lower the lattice's part, above all where the spins are disordered.", "The strongest bonds set the cubic forces' share, which says little of a loosely held atom.", "The carriers' medians are weighted by the heat that each mode carries, and that of the free path needn't be the product of the other two. These medians follow whichever modes still carry the heat, so more scattering can raise them.", "The carriers' speed along a direction is only its part that way, and the figures that name no direction are of the mean.", "Branches are counted from the lowest at each wavevector.", "The phonons' mesh has 945 wavevectors, and a listed mode's share of the heat is that of all its equivalent wavevectors together. The modes nearest Γ also stand for the longer waves that the mesh misses, so their shares, and those of the lowest frequencies, depend on the mesh.", "Tunnelling between branches is in the conductivity, and is left out of the shares of the heat and of the medians.", "An element's sites are numbered in the order in which the structure lists them.", "The heat capacity and the diffusivity too are the vibrations' alone.", "The supercells' electrons are smeared by 0.2 eV, which weakens any anomaly that comes from the Fermi surface.", "Wavevectors q are in the reciprocal axes of the conventional cell.", "The values leave out spin–orbit coupling.", "The remaining notes are on the crystal's structure and ground state.", "r²SCAN+rVV10 can give a metal moments that are too large, or that the real one lacks, and can choose the wrong order."], "caution": "Some of these results are doubtful; see the notes after them.", "values": {"conductivity_W_per_m_K": 1.5, "conductivity_by_axis_W_per_m_K": {"a": 1.3, "b": 2.5, "c": 0.89}, "principal_conductivities_W_per_m_K": [0.81, 1.3, 2.5], "isotopically_pure_conductivity_W_per_m_K": 1.6, "conductivity_in_100_nm_grains_W_per_m_K": 1.2, "conductivity_by_axis_within_one_100_nm_grain_W_per_m_K": {"a": 0.96, "b": 2.0, "c": 0.6}, "frequency_below_which_heat_is_carried_in_100_nm_grains_cm-1": {"50%": 37, "90%": 75}, "percent_of_heat_by_the_lowest_three_branches_in_100_nm_grains": 60, "lattice_thermal_diffusivity_mm2_per_s": 1.1, "isochoric_heat_capacity_MJ_per_m3_K": 1.41, "heat_carriers": {"median_free_path_nm": 22, "median_speed_km_per_s": 1.4, "median_lifetime_ps": 14, "percent_of_heat_capacity_that_carries_half_the_heat": 1.7}, "heat_carriers_along_the_best_direction": {"median_speed_km_per_s": 1.1, "median_lifetime_ps": 9.4, "percent_of_heat_capacity_that_carries_half_the_heat": 2.3}, "heat_carriers_along_the_worst_direction": {"median_speed_km_per_s": 1.0, "median_lifetime_ps": 23, "percent_of_heat_capacity_that_carries_half_the_heat": 0.29}, "frequency_below_which_heat_is_carried_cm-1": {"50%": 31, "90%": 73}, "percent_of_heat_by_frequency_cm-1": {"0 to 20": 28, "20 to 30": 20, "30 to 40": 16, "40 to 50": 8, "50 to 60": 7, "60 to 70": 10, "70 to 80": 5, "80 to 90": 1, "over 90": 5}, "percent_of_heat_by_branch": {"1": 20, "2": 26, "3": 23, "4": 4, "5": 4, "6": 3, "7 to 30": 20}, "modes_that_carry_the_most_heat": [{"branch": 3, "at": "q = (0, 1/15, 0)", "equivalent_wavevectors": 2, "frequency_cm-1": 19, "speed_km_per_s": 3.2, "lifetime_ps": 53, "percent_of_heat": 2.4}, {"branch": 3, "at": "q = (0, 0, 1/7)", "equivalent_wavevectors": 2, "frequency_cm-1": 14, "speed_km_per_s": 2.8, "lifetime_ps": 76, "percent_of_heat": 2.0}, {"branch": 3, "at": "q = (0, 1/15, 1/7)", "equivalent_wavevectors": 4, "frequency_cm-1": 21, "speed_km_per_s": 2.8, "lifetime_ps": 36, "percent_of_heat": 2.0}, {"branch": 3, "at": "q = (1/9, 1/15, 0)", "equivalent_wavevectors": 4, "frequency_cm-1": 24, "speed_km_per_s": 2.9, "lifetime_ps": 25, "percent_of_heat": 1.6}, {"branch": 2, "at": "q = (0, 1/15, 1/7)", "equivalent_wavevectors": 4, "frequency_cm-1": 13, "speed_km_per_s": 1.8, "lifetime_ps": 70, "percent_of_heat": 1.5}, {"branch": 3, "at": "q = (1/9, 0, −1/7)", "equivalent_wavevectors": 2, "frequency_cm-1": 18, "speed_km_per_s": 2.7, "lifetime_ps": 50, "percent_of_heat": 1.4}, {"branch": 2, "at": "q = (1/9, 0, −1/7)", "equivalent_wavevectors": 2, "frequency_cm-1": 10, "speed_km_per_s": 1.8, "lifetime_ps": 100, "percent_of_heat": 1.2}, {"branch": 3, "at": "q = (1/9, 0, 0)", "equivalent_wavevectors": 2, "frequency_cm-1": 16, "speed_km_per_s": 2.9, "lifetime_ps": 34, "percent_of_heat": 1.2}], "heat_capacity_weighted_anharmonic_linewidth_percent_of_frequency": 2.4, "cubic_forces_at_classical_thermal_displacements_percent_of_harmonic": 24, "four_phonon_percent_of_heat_carrying_phonons_scattering": 11, "tunnelling_percent_of_conductivity": 5}, "structure": {"cell": {"a": 6.976, "b": 4.054, "c": 10.245, "beta": 102.99}, "sites": [["Mn", "1a", 0, 0, 0], ["Mn", "1a", 0.1139, 0, 0.3365], ["Mn", "1b", 0.5028, 0.5, 1.0087], ["Al", "1b", 0.036, 0.5, 0.5886], ["Te", "1a", 0.3818, 0, 0.1575], ["Te", "1a", 0.6173, 0, 0.8627], ["Te", "1a", 0.8152, 0, 0.4872], ["Te", "1b", 0.1207, 0.5, 0.8497], ["Te", "1b", 0.3375, 0.5, 0.4799], ["Te", "1b", 0.8895, 0.5, 0.1672]], "relaxed_in": "r²SCAN+rVV10", "starting_structure": "a calculated one from the Open Quantum Materials Database"}, "ground_state": {"method": "r²SCAN+rVV10", "program": "dft", "energy_above_hull_meV_per_atom": 34, "magnetic_order": "ferromagnetic"}, "notes_on_the_results": {"notes": ["The direction of the lowest principal value lies 11° from the normal to a and b.", "In r²SCAN+rVV10 the crystal has no gap, or one of under 0.1 eV. Heat that electrons carry, which is most of a good metal's, is left out, and so is their scattering of phonons. In our test, InAs, InSb and black phosphorus, whose calculated gaps are under 0.1 eV, came within 13% of their measured conductivities. Cu, TiC and θ-TaN came within 15% of the lattice's part in published calculations that have that scattering, but W was 4 times as high. Al was about 2 to 3.5 times as high as published even without it. TiN, HfN, TaC and NbC, which were checked for their high values, were 4 to 9 times as high as published lattice parts.", "The conductivity would be 14% higher without four-phonon scattering, and 3% lower in the relaxation-time approximation.", "Our own correction for the longest sound waves, which phono3py's mesh samples poorly, gives 9% of the conductivity.", "The grains' walls are taken to scatter every phonon. The conductivity in grains includes 0.08 W/(m K) of tunnelling, which was calculated again with the walls' scattering added to the modes' widths. The values by axis within one grain include tunnelling.", "Tunnelling isn't calculated again for the mean values without four-phonon scattering and with one isotope of each element, but is held at 0.08 W/(m K).", "By the fitted force constants, the lowest optical mode at Γ is 36 cm⁻¹, moving the atoms mostly along a, with 82% of its kinetic energy on Te (31% on Te3 and 24% on Te5) and 15% on Mn; and the lowest mode of the waves that double the cell, at q = (0, 0, 1/2), is 9 cm⁻¹, moving the atoms mostly along a, with 80% of its kinetic energy on Te (19% on Te6 and 15% on Te2) and 20% on Mn. Under 40 cm⁻¹ the fit can be off by tens of cm⁻¹, and can hide a weak instability. A mode can be low because its atoms are heavy, so these shares needn't show which atom is held most loosely.", "In its harmonic spectrum, by frozen waves, a mode at Γ or on the zone's boundary is too soft, beside the calculation's noise, to be sure of its frequency or that it's real."]}, "run_times": {"this_property": ["Drawing of randomly displaced supercells: 1 s on 4 vCPUs (AMD EPYC).", "r²SCAN+rVV10 single point, 146 runs (spin-polarised): from 26 s (30 atoms, 24 k-points) to 2.2 min (50 atoms, 18 k-points) on 16 vCPUs, summing to 2.6 h.", "phono3py and FourPhonon, phonon Boltzmann transport with three-phonon scattering and randomly sampled four-phonon processes, after a fit of force constants to given forces (10 atoms, 945 three-phonon q-points): 7.1 min on 16 vCPUs (Intel Xeon).", "Together these used 44 vCPU-hours."]}}